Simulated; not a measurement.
{"formula": "HfCr2Ga4", "space_group": "I4/mmm", "property": "magnetic ordering temperature, exchange couplings and magnons", "method": {"name": "r²SCAN linear response, with a classical Monte Carlo", "program": "The DFT code and UppASD 6.0.2"}, "notes": ["The spins are turned slightly, with all the electrons free to relax, and the energy is mapped on E = −Σ J e·e over pairs of unit vectors, so a positive J favours parallel spins.", "The model leaves out anisotropy, which can hold a collinear order against a small gain.", "The Curie–Weiss temperature is much rougher than an ordering temperature, and can have the wrong sign where couplings compete.", "A coupling's neighbours are the number of such pairs that an atom of its first site has, on average.", "The values leave out spin–orbit coupling.", "The remaining notes are on the crystal's structure and ground state.", "r²SCAN puts the magnetic metals Cr, Fe and Co too low in energy beside many of their compounds, so one that has been made can seem unstable, most of all where that element is among its competing phases.", "r²SCAN can give a metal moments that are too large, or that the real one lacks, and can choose the wrong order."], "caution": "Some of these results are doubtful; see the notes after them.", "structure": {"cell": {"a": 6.484, "c": 5.185}, "sites": [["Hf", "2a", 0, 0, 0], ["Cr", "4d", 0, 0.5, 0.25], ["Ga", "8h", 0.3045, 0.3045, 0]], "relaxed_in": "r²SCAN", "starting_structure": "a calculated one from the Alexandria database"}, "values": {"neel_temperature_K": null, "mean_field_temperature_K": null, "curie_weiss_temperature_K": -609, "model_keeps_the_order": false, "magnon_bandwidth_meV": null, "mean_spins_with_what_they_induce_μB": {"Cr": 2.72}, "chief_couplings": [{"pair": "Cr–Cr", "distance_Å": 2.59, "neighbours": 2, "spins": "opposed", "J_meV": -93.7}, {"pair": "Cr–Cr", "distance_Å": 4.59, "neighbours": 4, "spins": "parallel", "J_meV": 3.4}, {"pair": "Cr–Cr", "distance_Å": 5.19, "neighbours": 2, "spins": "parallel", "J_meV": 6.4}, {"pair": "Cr–Cr", "distance_Å": 5.27, "neighbours": 8, "spins": "opposed", "J_meV": 3.6}, {"pair": "Cr–Cr", "distance_Å": 6.98, "neighbours": 8, "spins": "opposed", "J_meV": -9.8}, {"pair": "Cr–Cr", "distance_Å": 7.78, "neighbours": 2, "spins": "opposed", "J_meV": -7.9}, {"pair": "Cr–Cr", "distance_Å": 8.3, "neighbours": 8, "spins": "parallel", "J_meV": 6.3}]}, "ground_state": {"method": "r²SCAN", "program": "dft", "energy_above_hull_meV_per_atom": 61, "magnetic_order": "antiferromagnetic"}, "notes_on_the_results": {"notes": ["In this calculation it is a metal.", "All of one atom's couplings add up to: Cr +296 meV. In such a sum each counts as positive where it favours this order. The model fades them out between 12 and 24 Å, and each sum is of the faded ones, though the chief couplings are given whole. In the model, parallel spins lie 227 meV per spin above this order, with the structure held.", "Cooled in UppASD, the model ends in another collinear order, 27 meV per spin below this order. That gain is 15.4% of the cooled state's energy. In that state the Cr–Cr pairs at 5.27 Å that are opposed in this order have a mean cosine of +1.00, and the Cr–Cr pairs at 6.92 Å that are parallel in this order have a mean cosine of −1.00.", "In a classical Monte Carlo (UppASD) the cooled state orders at 996 K, against 1350 K in mean field. Since that state isn't the collinear order that was calculated, neither of its temperatures is given as a value. Couplings from small turns may not hold so far from the calculated order, so they suggest only that turning some spins would lower it.", "The response is on a k-mesh of 432 points, with a smearing of 0.1 eV.", "A metal's distant couplings converge slowly. In our test on 142 metals of up to 16 atoms, by the force theorem, a k-mesh 1.5 times as fine, with the couplings faded out by 36 Å, changed the mean-field temperature by a median 1%. It changed those stiffnesses and magnon speeds that we would give as values by a median 3%, and one in ten by over 14%, and it reversed the order's stability against small turns in 9 of the metals."]}, "run_times": {"this_property": ["r²SCAN single point (14 atoms, 72 k-points, spin-polarised, light settings): 16 s on 4 vCPUs (Intel Xeon).", "r²SCAN single point with exchange couplings (14 atoms, 432 k-points, spin-polarised): 5.9 min on 16 vCPUs (Intel Xeon).", "UppASD, classical Heisenberg Monte Carlo temperature scan with the model's ground state (4 spins and 2,116 couplings per cell, supercells of some thousands of spins): 6.5 min on 4 vCPUs (AMD EPYC).", "Together these used 2.0 vCPU-hours."]}}